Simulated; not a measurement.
{"formula": "C2H8NO6P", "space_group": "P2_1/c", "property": "spin–orbit splittings at the band edges", "method": {"name": "r²SCAN with spin–orbit coupling", "program": "dft", "known_error": "In our tests on 11 semiconductors with no atom heavier than tellurium, r²SCAN's split-off energies were typically 5% under the measured ones (in Carrier and Wei, arXiv:cond-mat/0403409), while its gaps are usually too narrow, and its spin splittings have had only one test against measurement (Sakano et al., arXiv:1205.3005)."}, "notes": ["The bands, and so the gap, were made self-consistent with spin–orbit coupling, with no atom moved.", "The crystal has an inversion, which with time reversal keeps every level twofold, so no band's spins are split.", "Coordinates of k are in the reciprocal axes of the conventional cell.", "The remaining notes are on the crystal's structure and ground state.", "In a crystal of molecules, the gap in r²SCAN+rVV10 was typically 35 to 45% narrower than by G₀W₀ in our tests."], "values": {"r²SCAN_gap_without_the_coupling_eV": 5.81, "r²SCAN_gap_with_the_coupling_eV": 5.81, "valence_top_at": "zone-boundary point k = (0.5, 0, 0)", "conduction_bottom_at": "near k = (0.42, 0, −0.25)", "valence_spin_splitting_meV": 0, "valence_spin_splitting_coefficient_α_eV_Å": 0, "conduction_spin_splitting_meV": 0, "conduction_spin_splitting_coefficient_α_eV_Å": 0}, "structure": {"cell": {"a": 4.45, "b": 19.75, "c": 7.822, "beta": 109.32}, "sites": [["C", "4e", 0.0214, 0.1025, 0.1329], ["C", "4e", 0.0234, 0.0544, 0.2831], ["H", "4e", 0.114, 0.1028, 0.9107], ["H", "4e", 0.1389, 0.5131, 0.2798], ["H", "4e", 0.2501, 0.7047, 0.225], ["H", "4e", 0.2244, 0.7274, 0.5925], ["H", "4e", 0.262, 0.0331, 0.3439], ["H", "4e", 0.3497, 0.595, 0.821], ["H", "4e", 0.5105, 0.715, 0.1098], ["H", "4e", 0.4729, 0.2345, 0.7107], ["P", "4e", 0.1527, 0.1234, 0.5836], ["O", "4e", 0.0291, 0.632, 0.785], ["O", "4e", 0.0907, 0.9162, 0.5842], ["O", "4e", 0.1056, 0.6583, 0.3907], ["O", "4e", 0.1649, 0.0758, 0.0273], ["O", "4e", 0.2627, 0.1878, 0.5218], ["O", "4e", 0.4378, 0.0732, 0.6654], ["N", "4e", 0.378, 0.7392, 0.1785]], "relaxed_in": "r²SCAN+rVV10", "starting_structure": "a measured one from the Crystallography Open Database"}, "ground_state": {"method": "r²SCAN+rVV10", "program": "dft", "energy_above_hull_meV_per_atom": 79, "magnetic_order": "none"}, "notes_on_the_results": {"notes": ["Without the coupling, neither edge is a threefold level that lies clear of the other bands, so no split-off energy is given."]}, "run_times": {"this_property": ["r²SCAN single point, 2 runs (72 atoms): 12 s (18 k-points) and 30 s (56 k-points) on 16 vCPUs (Intel Xeon).", "r²SCAN single point with band energies, 2 runs (72 atoms, 18 k-points): 33 s (bands at 53 k-points) and 52 s (bands at 33 k-points) on 16 vCPUs (Intel Xeon).", "r²SCAN+SOC single point with band energies (72 atoms, 18 k-points, with a search for the band edges over many further k-points): 69 s on 16 vCPUs (Intel Xeon).", "Together these used 52 vCPU-minutes."]}}